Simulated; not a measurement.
{"formula": "Mn3O4F2", "space_group": "P1", "property": "a calculation that gave no result", "of": {"calculation": "magnetocrystalline anisotropy", "settings": {"functional": "r2SCAN", "self-consistent": false}}, "method": {"name": "magnetocrystalline anisotropy, for the crystal as relaxed in r²SCAN+U (U = 1.7 eV on Mn)", "program": "dft"}, "notes": ["The remaining notes are on the crystal's structure and ground state.", "In our tests on oxides, the gap in r²SCAN with a U missed measured ones by 0.5 eV on average, and was about as often too wide as too narrow.", "r²SCAN+U can choose the wrong magnetic order, or give one to a crystal that really has none."], "caution": "The crystal's structure or ground state is in some doubt; see the notes after the results.", "structure": {"cell": {"a": 4.628, "b": 5.406, "c": 7.619, "alpha": 84.32, "beta": 85.11, "gamma": 85.68}, "sites": [["Mn", "1a", 0, 0, 0], ["Mn", "1a", -0.0014, 0.3247, 0.6641], ["Mn", "1a", 0.4625, 0.4749, 0.9859], ["Mn", "1a", 0.4697, 0.1471, 0.3174], ["Mn", "1a", 0.486, 0.8085, 0.669], ["Mn", "1a", 0.9797, 0.6483, 0.3262], ["O", "1a", 0.1756, 0.0162, 0.7672], ["O", "1a", 0.1749, 0.3467, 0.4236], ["O", "1a", 0.1823, 0.6936, 0.0945], ["O", "1a", 0.2768, 0.195, 0.0843], ["O", "1a", 0.3126, 0.5234, 0.7751], ["O", "1a", 0.7862, 0.2805, 0.8958], ["O", "1a", 0.7901, 0.9552, 0.2262], ["O", "1a", 0.7947, 0.6146, 0.5602], ["F", "1a", 0.2961, 0.8528, 0.4244], ["F", "1a", 0.6624, 0.1051, 0.5593], ["F", "1a", 0.6523, 0.4453, 0.2127], ["F", "1a", 0.6932, 0.772, 0.9167]], "relaxed_in": "r²SCAN+U (U = 1.7 eV on Mn)", "starting_structure": "a calculated one from the Materials Project"}, "ground_state": {"method": "r²SCAN+U", "program": "dft", "energy_above_hull_meV_per_atom": 42, "magnetic_order": "ferrimagnetic", "kind_of_order_is_decided_in_this_method": false}, "notes_on_the_results": {"notes": ["The anisotropy is not settled, since the spins' response to spin–orbit coupling comes out unstable. An unstable response may be the method's fault, or the calculated collinear order may be no minimum.", "The remaining notes are on the crystal's structure and ground state.", "Another structure of this formula, one from the Materials Project in space group P-1, lies 6 meV per atom below the crystal.", "The magnetic order is undecided, since the lowest states are too close to rank with confidence."]}, "run_times": {"this_calculation": ["r²SCAN single point with force-theorem magnetic anisotropy, stopped by an error, 3 runs (18 atoms, 84 k-points, spin-polarised): 2.2 to 3.8 min each on 16 vCPUs (Intel Xeon), summing to 9.2 min."]}}